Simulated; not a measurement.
{"material": "amorphous Ca₂Ga₂O₅ on 4H-SiC", "family": "amorphous insulators on GaN and silicon carbide", "design": {"channel": "4H-SiC", "host": "Ca", "guest": "Ga", "share": 0.5, "nitrogen": 0}, "what": "one periodic stack of amorphous Ca₂Ga₂O₅ and 4H-SiC(0001), with two interfaces", "formula": "Ca24Ga24C120H24O72Si120", "method": "Quenched from the melt with the learned potential PET-MAD, and partly relaxed in r²SCAN with the channel's inner planes held. The barriers use this stack's line-up, HSE06 edges for the channel, and dielectric-dependent PBE0 edges for the vibrating glass. The channel is two mirrored halves, whose backs are capped with hydrogen and face each other across a gap.", "check_against_measurements": {"summary": "Barriers for holes were compared with 18 photoemission values from three groups, mostly of simple oxides on GaN. A change of insulator within one group's values was 0.63 eV off, against 1.03 eV for predicting no change, but among the metal oxides alone it was hardly better than predicting no change. Barriers for electrons failed the same check (1.6 eV off, no better than no change), and oxynitrides, the interface's own dipole and the other properties are unchecked.", "properties": {"barrier for holes": {"bar": "missed, with an error in a change of 0.63 eV, where 0.5 was allowed and predicting no change gives 1.03", "least_change_taken_as_resolved": "0.65 eV"}}, "failed": {"barrier for electrons": "an error in a change of 1.63 eV, against a bar of 0.50 and 1.60 for predicting no change"}}, "known_limit": "Against 12 measured cases on GaN and SiC, ten of this method's conduction edges were within about 0.8 eV, as often high as low. MgO's was about 3 eV too low, and that of an oxide of Al and Ti 1.5 eV too high. So a change in the barrier for electrons between insulators was no better than predicting none.", "caveats": ["By our own rule, a cell is partly crystallised if its cations' strongest Bragg peak is over half a perfect crystal's. Glassy ones have 0.15 to 0.4 of it, and some lie between.", "The hybrid's gaps of these glasses can miss those of real films by about 2 eV either way. Silica's is 9.9 eV against a measured 8.9 (Afanas'ev and Stesmans, 2000), and MgO's barriers on GaN are 2.3 eV for holes and 0.1 for electrons, against a measured 1.2 and 2.8 (Supardan and colleagues, 2019)."], "quench_ps": 13.8, "partly_crystallised": false, "strongest_bragg_peak_of_the_cations": 0.182, "barriers_ev": {"electrons": -0.363, "holes": 2.546}, "r2scan_gap_at_one_k_point_ev": 2.138, "largest_force_left_ev_angstrom": 0.05, "structure_from_learned_potential": {"lattice_angstrom": [[9.228, 5.328, 0.0], [-9.228, 5.328, 0.0], [0.0, 0.0, 46.823]], "sites_fractional": [["Si", 0.0035, 0.505, 0.5834], ["Si", 0.1692, 0.8351, 0.5847], ["Si", 0.9991, 0.9965, 0.587], ["Si", 0.162, 0.3328, 0.5853], ["Si", 0.3378, 0.669, 0.5855], ["Si", 0.3309, 0.1667, 0.5838], ["Si", 0.4977, 0.4994, 0.5846], ["Si", 0.6649, 0.8327, 0.5857], ["Si", 0.495, 0.0005, 0.5872], ["Si", 0.6679, 0.3325, 0.5877], ["Si", 0.8272, 0.6609, 0.5857], ["Si", 0.8326, 0.1651, 0.5875], ["C", 0.1723, 0.6706, 0.5713], ["C", 0.3321, 0.0011, 0.5714], ["C", 0.1629, 0.1663, 0.572], ["C", 0.3306, 0.4995, 0.5721], ["C", 0.5, 0.8356, 0.5724], ["C", 0.5015, 0.3337, 0.5722], ["C", 0.6638, 0.666, 0.5718], ["C", 0.8336, 0.9997, 0.5731], ["C", 0.6659, 0.1651, 0.5735], ["C", 0.8323, 0.4979, 0.5719], ["C", 0.9986, 0.8301, 0.5727], ["C", 0.997, 0.3324, 0.5724], ["Si", 0.1681, 0.6678, 0.5312], ["Si", 0.3333, 0.0001, 0.5314], ["Si", 0.1655, 0.1664, 0.5317], ["Si", 0.3327, 0.5, 0.5315], ["Si", 0.5, 0.834, 0.5319], ["Si", 0.5009, 0.3335, 0.5318], ["Si", 0.6662, 0.6666, 0.5316], ["Si", 0.8334, 0.0002, 0.5323], ["Si", 0.6666, 0.1663, 0.5325], ["Si", 0.8325, 0.4992, 0.5317], ["Si", 0.9997, 0.8328, 0.532], ["Si", 0.9989, 0.3324, 0.5317], ["C", 0.1667, 0.5, 0.5182], ["C", 0.3333, 0.8333, 0.5182], ["C", 0.1667, 1.0, 0.5182], ["C", 0.3333, 0.3333, 0.5182], ["C", 0.5, 0.6667, 0.5182], ["C", 0.5, 0.1667, 0.5182], ["C", 0.6667, 0.5, 0.5182], ["C", 0.8333, 0.8333, 0.5182], ["C", 0.6667, 1.0, 0.5182], ["C", 0.8333, 0.3333, 0.5182], ["C", 0.0, 0.6667, 0.5182], ["C", 0.0, 0.1667, 0.5182], ["Si", 0.1667, 0.5, 0.4777], ["Si", 0.3333, 0.8333, 0.4777], ["Si", 0.1667, 1.0, 0.4777], ["Si", 0.3333, 0.3333, 0.4777], ["Si", 0.5, 0.6667, 0.4777], ["Si", 0.5, 0.1667, 0.4777], ["Si", 0.6667, 0.5, 0.4777], ["Si", 0.8333, 0.8333, 0.4777], ["Si", 0.6667, 1.0, 0.4777], ["Si", 0.8333, 0.3333, 0.4777], ["Si", 0.0, 0.6667, 0.4777], ["Si", 0.0, 0.1667, 0.4777], ["C", 0.1667, 0.6667, 0.4643], ["C", 0.3333, 0.0, 0.4643], ["C", 0.1667, 0.1667, 0.4643], ["C", 0.3333, 0.5, 0.4643], ["C", 0.5, 0.8333, 0.4643], ["C", 0.5, 0.3333, 0.4643], ["C", 0.6667, 0.6667, 0.4643], ["C", 0.8333, 0.0, 0.4643], ["C", 0.6667, 0.1667, 0.4643], ["C", 0.8333, 0.5, 0.4643], ["C", 0.0, 0.8333, 0.4643], ["C", 0.0, 0.3333, 0.4643], ["Si", 0.1667, 0.6667, 0.4239], ["Si", 0.3333, 0.0, 0.4239], ["Si", 0.1667, 0.1667, 0.4239], ["Si", 0.3333, 0.5, 0.4239], ["Si", 0.5, 0.8333, 0.4239], ["Si", 0.5, 0.3333, 0.4239], ["Si", 0.6667, 0.6667, 0.4239], ["Si", 0.8333, 0.0, 0.4239], ["Si", 0.6667, 0.1667, 0.4239], ["Si", 0.8333, 0.5, 0.4239], ["Si", 0.0, 0.8333, 0.4239], ["Si", 0.0, 0.3333, 0.4239], ["C", 1.0, 0.5, 0.4106], ["C", 0.1667, 0.8333, 0.4106], ["C", 0.0, 0.0, 0.4106], ["C", 0.1667, 0.3333, 0.4106], ["C", 0.3333, 0.6667, 0.4106], ["C", 0.3333, 0.1667, 0.4106], ["C", 0.5, 0.5, 0.4106], ["C", 0.6667, 0.8333, 0.4106], ["C", 0.5, 1.0, 0.4106], ["C", 0.6667, 0.3333, 0.4106], ["C", 0.8333, 0.6667, 0.4106], ["C", 0.8333, 0.1667, 0.4106], ["Si", 1.0, 0.5, 0.3702], ["Si", 0.1667, 0.8333, 0.3702], ["Si", 0.0, 0.0, 0.3702], ["Si", 0.1667, 0.3333, 0.3702], ["Si", 0.3333, 0.6667, 0.3702], ["Si", 0.3333, 0.1667, 0.3702], ["Si", 0.5, 0.5, 0.3702], ["Si", 0.6667, 0.8333, 0.3702], ["Si", 0.5, 1.0, 0.3702], ["Si", 0.6667, 0.3333, 0.3702], ["Si", 0.8333, 0.6667, 0.3702], ["Si", 0.8333, 0.1667, 0.3702], ["C", 0.1667, 0.6667, 0.3567], ["C", 0.3333, 0.0, 0.3567], ["C", 0.1667, 0.1667, 0.3567], ["C", 0.3333, 0.5, 0.3567], ["C", 0.5, 0.8333, 0.3567], ["C", 0.5, 0.3333, 0.3567], ["C", 0.6667, 0.6667, 0.3567], ["C", 0.8333, 0.0, 0.3567], ["C", 0.6667, 0.1667, 0.3567], ["C", 0.8333, 0.5, 0.3567], ["C", 0.0, 0.8333, 0.3567], ["C", 0.0, 0.3333, 0.3567], ["H", 0.1667, 0.6667, 0.3339], ["H", 0.3333, 0.0, 0.3339], ["H", 0.1667, 0.1667, 0.3339], ["H", 0.3333, 0.5, 0.3339], ["H", 0.5, 0.8333, 0.3339], ["H", 0.5, 0.3333, 0.3339], ["H", 0.6667, 0.6667, 0.3339], ["H", 0.8333, 0.0, 0.3339], ["H", 0.6667, 0.1667, 0.3339], ["H", 0.8333, 0.5, 0.3339], ["H", 0.0, 0.8333, 0.3339], ["H", 0.0, 0.3333, 0.3339], ["Si", 0.9982, 0.5025, 0.9998], ["Si", 0.1663, 0.8365, 0.0003], ["Si", 0.0001, 0.0046, 0.9999], ["Si", 0.1695, 0.3408, 0.9996], ["Si", 0.3334, 0.6689, 0.0011], ["Si", 0.3359, 0.1742, 0.9983], ["Si", 0.5021, 0.506, 0.9996], ["Si", 0.6679, 0.8363, 0.0021], ["Si", 0.5006, 0.0037, 0.0005], ["Si", 0.6677, 0.3391, 0.9986], ["Si", 0.8369, 0.6738, 0.9986], ["Si", 0.8344, 0.1713, 0.0006], ["C", 0.1662, 0.6696, 0.0132], ["C", 0.3331, 0.0037, 0.0124], ["C", 0.1678, 0.172, 0.0126], ["C", 0.3357, 0.5044, 0.0137], ["C", 0.4993, 0.8358, 0.014], ["C", 0.5013, 0.3388, 0.0129], ["C", 0.6692, 0.6695, 0.0133], ["C", 0.8345, 0.0045, 0.0141], ["C", 0.6669, 0.1708, 0.0134], ["C", 0.8345, 0.5054, 0.0128], ["C", 0.0021, 0.8382, 0.0133], ["C", 0.0009, 0.3376, 0.013], ["Si", 0.1663, 0.6671, 0.0539], ["Si", 0.3332, 0.0008, 0.0534], ["Si", 0.1671, 0.1677, 0.0533], ["Si", 0.3339, 0.5004, 0.0539], ["Si", 0.4997, 0.8337, 0.0541], ["Si", 0.5002, 0.3343, 0.0533], ["Si", 0.6672, 0.6665, 0.0537], ["Si", 0.8338, 0.001, 0.0541], ["Si", 0.6667, 0.1676, 0.0536], ["Si", 0.8333, 0.5009, 0.0533], ["Si", 0.0003, 0.834, 0.0537], ["Si", 1.0, 0.3339, 0.0537], ["C", 0.1667, 0.5, 0.0671], ["C", 0.3333, 0.8333, 0.0671], ["C", 0.1667, 1.0, 0.0671], ["C", 0.3333, 0.3333, 0.0671], ["C", 0.5, 0.6667, 0.0671], ["C", 0.5, 0.1667, 0.0671], ["C", 0.6667, 0.5, 0.0671], ["C", 0.8333, 0.8333, 0.0671], ["C", 0.6667, 1.0, 0.0671], ["C", 0.8333, 0.3333, 0.0671], ["C", 0.0, 0.6667, 0.0671], ["C", 0.0, 0.1667, 0.0671], ["Si", 0.1667, 0.5, 0.1075], ["Si", 0.3333, 0.8333, 0.1075], ["Si", 0.1667, 1.0, 0.1075], ["Si", 0.3333, 0.3333, 0.1075], ["Si", 0.5, 0.6667, 0.1075], ["Si", 0.5, 0.1667, 0.1075], ["Si", 0.6667, 0.5, 0.1075], ["Si", 0.8333, 0.8333, 0.1075], ["Si", 0.6667, 1.0, 0.1075], ["Si", 0.8333, 0.3333, 0.1075], ["Si", 0.0, 0.6667, 0.1075], ["Si", 0.0, 0.1667, 0.1075], ["C", 0.1667, 0.6667, 0.121], ["C", 0.3333, 0.0, 0.121], ["C", 0.1667, 0.1667, 0.121], ["C", 0.3333, 0.5, 0.121], ["C", 0.5, 0.8333, 0.121], ["C", 0.5, 0.3333, 0.121], ["C", 0.6667, 0.6667, 0.121], ["C", 0.8333, 0.0, 0.121], ["C", 0.6667, 0.1667, 0.121], ["C", 0.8333, 0.5, 0.121], ["C", 0.0, 0.8333, 0.121], ["C", 0.0, 0.3333, 0.121], ["Si", 0.1667, 0.6667, 0.1613], ["Si", 0.3333, 0.0, 0.1613], ["Si", 0.1667, 0.1667, 0.1613], ["Si", 0.3333, 0.5, 0.1613], ["Si", 0.5, 0.8333, 0.1613], ["Si", 0.5, 0.3333, 0.1613], ["Si", 0.6667, 0.6667, 0.1613], ["Si", 0.8333, 0.0, 0.1613], ["Si", 0.6667, 0.1667, 0.1613], ["Si", 0.8333, 0.5, 0.1613], ["Si", 0.0, 0.8333, 0.1613], ["Si", 0.0, 0.3333, 0.1613], ["C", 1.0, 0.5, 0.1747], ["C", 0.1667, 0.8333, 0.1747], ["C", 0.0, 0.0, 0.1747], ["C", 0.1667, 0.3333, 0.1747], ["C", 0.3333, 0.6667, 0.1747], ["C", 0.3333, 0.1667, 0.1747], ["C", 0.5, 0.5, 0.1747], ["C", 0.6667, 0.8333, 0.1747], ["C", 0.5, 1.0, 0.1747], ["C", 0.6667, 0.3333, 0.1747], ["C", 0.8333, 0.6667, 0.1747], ["C", 0.8333, 0.1667, 0.1747], ["Si", 1.0, 0.5, 0.2151], ["Si", 0.1667, 0.8333, 0.2151], ["Si", 0.0, 0.0, 0.2151], ["Si", 0.1667, 0.3333, 0.2151], ["Si", 0.3333, 0.6667, 0.2151], ["Si", 0.3333, 0.1667, 0.2151], ["Si", 0.5, 0.5, 0.2151], ["Si", 0.6667, 0.8333, 0.2151], ["Si", 0.5, 1.0, 0.2151], ["Si", 0.6667, 0.3333, 0.2151], ["Si", 0.8333, 0.6667, 0.2151], ["Si", 0.8333, 0.1667, 0.2151], ["C", 0.1667, 0.6667, 0.2286], ["C", 0.3333, 0.0, 0.2286], ["C", 0.1667, 0.1667, 0.2286], ["C", 0.3333, 0.5, 0.2286], ["C", 0.5, 0.8333, 0.2286], ["C", 0.5, 0.3333, 0.2286], ["C", 0.6667, 0.6667, 0.2286], ["C", 0.8333, 0.0, 0.2286], ["C", 0.6667, 0.1667, 0.2286], ["C", 0.8333, 0.5, 0.2286], ["C", 0.0, 0.8333, 0.2286], ["C", 0.0, 0.3333, 0.2286], ["H", 0.1667, 0.6667, 0.2514], ["H", 0.3333, 0.0, 0.2514], ["H", 0.1667, 0.1667, 0.2514], ["H", 0.3333, 0.5, 0.2514], ["H", 0.5, 0.8333, 0.2514], ["H", 0.5, 0.3333, 0.2514], ["H", 0.6667, 0.6667, 0.2514], ["H", 0.8333, 0.0, 0.2514], ["H", 0.6667, 0.1667, 0.2514], ["H", 0.8333, 0.5, 0.2514], ["H", 0.0, 0.8333, 0.2514], ["H", 0.0, 0.3333, 0.2514], ["O", 0.9978, 0.9833, 0.6217], ["Ga", 0.1876, 0.6784, 0.6386], ["O", 0.0865, 0.623, 0.8364], ["O", 0.9416, 0.0559, 0.702], ["O", 0.8294, 0.1676, 0.9652], ["O", 0.4512, 0.7515, 0.8578], ["Ca", 0.0579, 0.721, 0.7125], ["O", 0.1399, 0.0016, 0.918], ["O", 0.5534, 0.5403, 0.784], ["O", 0.9945, 0.0007, 0.9651], ["Ca", 0.0523, 0.4861, 0.8768], ["O", 0.3108, 0.3688, 0.9143], ["Ca", 0.3653, 0.0717, 0.7497], ["O", 0.9636, 0.2576, 0.8973], ["O", 0.6147, 0.517, 0.8927], ["Ca", 0.6497, 0.1424, 0.6494], ["Ca", 0.8408, 0.9824, 0.6527], ["O", 0.6598, 0.8305, 0.6204], ["Ca", 0.0438, 0.9341, 0.8746], ["Ga", 0.6097, 0.0688, 0.8934], ["Ga", 0.8112, 0.6137, 0.8859], ["O", 0.6377, 0.6823, 0.6715], ["O", 0.701, 0.0908, 0.8581], ["O", 0.4758, 0.0005, 0.6216], ["O", 0.945, 0.0338, 0.8474], ["O", 0.0294, 0.5277, 0.6177], ["O", 0.1618, 0.3352, 0.6212], ["O", 0.1642, 0.5907, 0.7311], ["O", 0.3986, 0.5071, 0.7166], ["Ca", 0.0936, 0.1882, 0.9297], ["Ga", 0.9034, 0.1652, 0.8627], ["O", 0.0027, 0.5077, 0.9642], ["O", 0.3215, 0.17, 0.6186], ["O", 0.4139, 0.9393, 0.8953], ["Ga", 0.9517, 0.8393, 0.7626], ["Ga", 0.0661, 0.4461, 0.7581], ["Ga", 0.3822, 0.7585, 0.8947], ["Ca", 0.3449, 0.0185, 0.9333], ["Ca", 0.3231, 0.0412, 0.6557], ["O", 0.6009, 0.3795, 0.7115], ["O", 0.1594, 0.8242, 0.9633], ["O", 0.476, 0.0605, 0.8335], ["Ca", 0.7784, 0.8271, 0.8173], ["O", 0.5056, 0.9983, 0.9652], ["Ga", 0.3192, 0.0073, 0.81], ["O", 0.3191, 0.6577, 0.9654], ["O", 0.8688, 0.4865, 0.8938], ["O", 0.1162, 0.9288, 0.6819], ["Ca", 0.7464, 0.5077, 0.7725], ["Ca", 0.9819, 0.3749, 0.6511], ["O", 0.808, 0.644, 0.6199], ["Ca", 0.8256, 0.3395, 0.9312], ["Ga", 0.054, 0.4744, 0.8126], ["Ga", 0.1615, 0.6591, 0.9476], ["O", 0.4836, 0.0586, 0.6985], ["O", 0.5907, 0.2186, 0.907], ["Ca", 0.6921, 0.2028, 0.8012], ["Ca", 0.6418, 0.4913, 0.6514], ["O", 0.1223, 0.3754, 0.6863], ["O", 0.6737, 0.3469, 0.9644], ["Ca", 0.4042, 0.7344, 0.775], ["Ga", 0.6698, 0.0005, 0.9511], ["O", 0.3682, 0.718, 0.6803], ["Ca", 0.9855, 0.789, 0.6461], ["Ga", 0.1037, 0.0374, 0.7109], ["Ga", 0.34, 0.5043, 0.9424], ["Ga", 0.6476, 0.2324, 0.7151], ["Ca", 0.67, 0.7159, 0.9299], ["O", 0.973, 0.2596, 0.7454], ["O", 0.9142, 0.9728, 0.7797], ["O", 0.3355, 0.1761, 0.7916], ["Ga", 0.4708, 0.3733, 0.8053], ["O", 0.2012, 0.5044, 0.7877], ["O", 0.8476, 0.6958, 0.9639], ["O", 0.6248, 0.9365, 0.6691], ["O", 0.6713, 0.3315, 0.6226], ["Ga", 0.9665, 0.2399, 0.7071], ["O", 0.6664, 0.8427, 0.9674], ["Ca", 0.5153, 0.3536, 0.9326], ["O", 0.0052, 0.3185, 0.8361], ["O", 0.3454, 0.6755, 0.6222], ["Ga", 0.4095, 0.3476, 0.7058], ["O", 0.1788, 0.3599, 0.9649], ["O", 0.1897, 0.6587, 0.9097], ["O", 0.9184, 0.4315, 0.7833], ["O", 0.4805, 0.4913, 0.6199], ["O", 0.8394, 0.1677, 0.6232], ["O", 0.6422, 0.1789, 0.7526], ["O", 0.6404, 0.3638, 0.8142], ["O", 0.1168, 0.9238, 0.741], ["Ga", 0.3175, 0.327, 0.6351], ["Ga", 0.0148, 0.7386, 0.8261], ["Ca", 0.4187, 0.5072, 0.8743], ["Ga", 0.5085, 0.8943, 0.7005], ["O", 0.8825, 0.779, 0.9093], ["O", 0.1803, 0.8343, 0.6206], ["O", 0.1474, 0.9375, 0.8301], ["O", 0.6223, 0.9162, 0.8036], ["O", 0.0674, 0.6341, 0.6689], ["Ca", 0.1189, 0.1549, 0.8122], ["Ca", 0.6343, 0.6717, 0.7194], ["Ca", 0.561, 0.2961, 0.8597], ["O", 0.8728, 0.7201, 0.8521], ["O", 0.6894, 0.9795, 0.9141], ["O", 0.3445, 0.1805, 0.964], ["O", 0.8431, 0.6919, 0.7364], ["O", 0.3301, 0.8953, 0.7819], ["O", 0.8062, 0.2547, 0.6916], ["Ca", 0.7656, 0.0309, 0.7556], ["O", 0.4468, 0.657, 0.9152], ["O", 0.5637, 0.8442, 0.7337], ["Ga", 0.2618, 0.5479, 0.7027], ["O", 0.3825, 0.3434, 0.8408], ["Ga", 0.5385, 0.9259, 0.8375], ["Ga", 0.9996, 0.8574, 0.942], ["Ga", 0.5297, 0.7472, 0.6512], ["O", 0.5009, 0.52, 0.964], ["O", 0.272, 0.1901, 0.7236], ["O", 0.9111, 0.7182, 0.794], ["O", 0.3955, 0.3023, 0.6674]]}, "structure_after_r2scan": {"lattice_angstrom": [[9.228, 5.328, 0.0], [-9.228, 5.328, 0.0], [0.0, 0.0, 46.823]], "sites_fractional": [["Si", 0.0015, 0.5005, 0.5835], ["Si", 0.1679, 0.8322, 0.5845], ["Si", 0.9992, 0.9939, 0.5869], ["Si", 0.1638, 0.3307, 0.5854], ["Si", 0.3374, 0.6667, 0.5852], ["Si", 0.3306, 0.1641, 0.5837], ["Si", 0.4979, 0.4974, 0.5845], ["Si", 0.6643, 0.8301, 0.5851], ["Si", 0.4957, 0.9982, 0.5868], ["Si", 0.6673, 0.3298, 0.5871], ["Si", 0.8287, 0.6594, 0.5853], ["Si", 0.8332, 0.163, 0.5871], ["C", 0.1706, 0.6672, 0.5715], ["C", 0.3318, 0.9986, 0.5715], ["C", 0.1631, 0.1641, 0.572], ["C", 0.3312, 0.4979, 0.5721], ["C", 0.4994, 0.8333, 0.5722], ["C", 0.5008, 0.3315, 0.5722], ["C", 0.6642, 0.6638, 0.5717], ["C", 0.8336, 0.9975, 0.573], ["C", 0.6662, 0.1631, 0.5733], ["C", 0.8321, 0.4957, 0.5717], ["C", 0.9987, 0.8285, 0.5724], ["C", 0.9981, 0.3303, 0.5724], ["Si", 0.1679, 0.6672, 0.5313], ["Si", 0.3331, 0.9997, 0.5314], ["Si", 0.1653, 0.166, 0.5317], ["Si", 0.3328, 0.4997, 0.5315], ["Si", 0.4998, 0.8336, 0.5318], ["Si", 0.5008, 0.3332, 0.5317], ["Si", 0.6662, 0.666, 0.5315], ["Si", 0.8335, 0.9998, 0.5322], ["Si", 0.6667, 0.1659, 0.5324], ["Si", 0.8325, 0.4988, 0.5316], ["Si", 0.9997, 0.8325, 0.5319], ["Si", 0.9992, 0.332, 0.5317], ["C", 0.1667, 0.5, 0.5182], ["C", 0.3333, 0.8333, 0.5182], ["C", 0.1667, 1.0, 0.5182], ["C", 0.3333, 0.3333, 0.5182], ["C", 0.5, 0.6667, 0.5182], ["C", 0.5, 0.1667, 0.5182], ["C", 0.6667, 0.5, 0.5182], ["C", 0.8333, 0.8333, 0.5182], ["C", 0.6667, 1.0, 0.5182], ["C", 0.8333, 0.3333, 0.5182], ["C", 0.0, 0.6667, 0.5182], ["C", 0.0, 0.1667, 0.5182], ["Si", 0.1667, 0.5, 0.4777], ["Si", 0.3333, 0.8333, 0.4777], ["Si", 0.1667, 1.0, 0.4777], ["Si", 0.3333, 0.3333, 0.4777], ["Si", 0.5, 0.6667, 0.4777], ["Si", 0.5, 0.1667, 0.4777], ["Si", 0.6667, 0.5, 0.4777], ["Si", 0.8333, 0.8333, 0.4777], ["Si", 0.6667, 1.0, 0.4777], ["Si", 0.8333, 0.3333, 0.4777], ["Si", 0.0, 0.6667, 0.4777], ["Si", 0.0, 0.1667, 0.4777], ["C", 0.1667, 0.6667, 0.4643], ["C", 0.3333, 0.0, 0.4643], ["C", 0.1667, 0.1667, 0.4643], ["C", 0.3333, 0.5, 0.4643], ["C", 0.5, 0.8333, 0.4643], ["C", 0.5, 0.3333, 0.4643], ["C", 0.6667, 0.6667, 0.4643], ["C", 0.8333, 0.0, 0.4643], ["C", 0.6667, 0.1667, 0.4643], ["C", 0.8333, 0.5, 0.4643], ["C", 0.0, 0.8333, 0.4643], ["C", 0.0, 0.3333, 0.4643], ["Si", 0.1667, 0.6667, 0.4239], ["Si", 0.3333, 0.0, 0.4239], ["Si", 0.1667, 0.1667, 0.4239], ["Si", 0.3333, 0.5, 0.4239], ["Si", 0.5, 0.8333, 0.4239], ["Si", 0.5, 0.3333, 0.4239], ["Si", 0.6667, 0.6667, 0.4239], ["Si", 0.8333, 0.0, 0.4239], ["Si", 0.6667, 0.1667, 0.4239], ["Si", 0.8333, 0.5, 0.4239], ["Si", 0.0, 0.8333, 0.4239], ["Si", 0.0, 0.3333, 0.4239], ["C", 1.0, 0.5, 0.4106], ["C", 0.1667, 0.8333, 0.4106], ["C", 0.0, 0.0, 0.4106], ["C", 0.1667, 0.3333, 0.4106], ["C", 0.3333, 0.6667, 0.4106], ["C", 0.3333, 0.1667, 0.4106], ["C", 0.5, 0.5, 0.4106], ["C", 0.6667, 0.8333, 0.4106], ["C", 0.5, 1.0, 0.4106], ["C", 0.6667, 0.3333, 0.4106], ["C", 0.8333, 0.6667, 0.4106], ["C", 0.8333, 0.1667, 0.4106], ["Si", 1.0, 0.5, 0.3702], ["Si", 0.1667, 0.8333, 0.3702], ["Si", 0.0, 0.0, 0.3702], ["Si", 0.1667, 0.3333, 0.3702], ["Si", 0.3333, 0.6667, 0.3702], ["Si", 0.3333, 0.1667, 0.3702], ["Si", 0.5, 0.5, 0.3702], ["Si", 0.6667, 0.8333, 0.3702], ["Si", 0.5, 1.0, 0.3702], ["Si", 0.6667, 0.3333, 0.3702], ["Si", 0.8333, 0.6667, 0.3702], ["Si", 0.8333, 0.1667, 0.3702], ["C", 0.1667, 0.6667, 0.3567], ["C", 0.3333, 0.0, 0.3567], ["C", 0.1667, 0.1667, 0.3567], ["C", 0.3333, 0.5, 0.3567], ["C", 0.5, 0.8333, 0.3567], ["C", 0.5, 0.3333, 0.3567], ["C", 0.6667, 0.6667, 0.3567], ["C", 0.8333, 0.0, 0.3567], ["C", 0.6667, 0.1667, 0.3567], ["C", 0.8333, 0.5, 0.3567], ["C", 0.0, 0.8333, 0.3567], ["C", 0.0, 0.3333, 0.3567], ["H", 0.1667, 0.6667, 0.3339], ["H", 0.3333, 0.0, 0.3339], ["H", 0.1667, 0.1667, 0.3339], ["H", 0.3333, 0.5, 0.3339], ["H", 0.5, 0.8333, 0.3339], ["H", 0.5, 0.3333, 0.3339], ["H", 0.6667, 0.6667, 0.3339], ["H", 0.8333, 0.0, 0.3339], ["H", 0.6667, 0.1667, 0.3339], ["H", 0.8333, 0.5, 0.3339], ["H", 0.0, 0.8333, 0.3339], ["H", 0.0, 0.3333, 0.3339], ["Si", 0.997, 0.4999, 0.9998], ["Si", 0.166, 0.8342, 0.0002], ["Si", 0.9999, 0.0025, 0.9997], ["Si", 0.1684, 0.3379, 0.9996], ["Si", 0.333, 0.6667, 0.0011], ["Si", 0.3356, 0.1714, 0.9982], ["Si", 0.502, 0.5039, 0.9997], ["Si", 0.6673, 0.8337, 0.0022], ["Si", 0.5003, 0.0014, 0.0005], ["Si", 0.668, 0.3368, 0.9986], ["Si", 0.8366, 0.6721, 0.9983], ["Si", 0.8338, 0.169, 0.0004], ["C", 0.1657, 0.6675, 0.0131], ["C", 0.3329, 0.0015, 0.0123], ["C", 0.1675, 0.1698, 0.0124], ["C", 0.3351, 0.5022, 0.0137], ["C", 0.4988, 0.8337, 0.014], ["C", 0.5013, 0.3366, 0.0127], ["C", 0.669, 0.6676, 0.0133], ["C", 0.8344, 0.0026, 0.0139], ["C", 0.6668, 0.169, 0.0133], ["C", 0.8339, 0.5037, 0.0126], ["C", 0.0019, 0.8365, 0.0131], ["C", 0.0003, 0.3354, 0.013], ["Si", 0.1661, 0.6667, 0.0538], ["Si", 0.333, 0.0004, 0.0533], ["Si", 0.167, 0.1673, 0.0531], ["Si", 0.3338, 0.5, 0.0538], ["Si", 0.4995, 0.8332, 0.0541], ["Si", 0.5002, 0.3339, 0.0532], ["Si", 0.6673, 0.6661, 0.0537], ["Si", 0.8339, 0.0008, 0.0539], ["Si", 0.6666, 0.1672, 0.0536], ["Si", 0.8331, 0.5007, 0.0532], ["Si", 0.0003, 0.8337, 0.0535], ["Si", 0.9997, 0.3334, 0.0536], ["C", 0.1667, 0.5, 0.0671], ["C", 0.3333, 0.8333, 0.0671], ["C", 0.1667, 1.0, 0.0671], ["C", 0.3333, 0.3333, 0.0671], ["C", 0.5, 0.6667, 0.0671], ["C", 0.5, 0.1667, 0.0671], ["C", 0.6667, 0.5, 0.0671], ["C", 0.8333, 0.8333, 0.0671], ["C", 0.6667, 1.0, 0.0671], ["C", 0.8333, 0.3333, 0.0671], ["C", 0.0, 0.6667, 0.0671], ["C", 0.0, 0.1667, 0.0671], ["Si", 0.1667, 0.5, 0.1075], ["Si", 0.3333, 0.8333, 0.1075], ["Si", 0.1667, 1.0, 0.1075], ["Si", 0.3333, 0.3333, 0.1075], ["Si", 0.5, 0.6667, 0.1075], ["Si", 0.5, 0.1667, 0.1075], ["Si", 0.6667, 0.5, 0.1075], ["Si", 0.8333, 0.8333, 0.1075], ["Si", 0.6667, 1.0, 0.1075], ["Si", 0.8333, 0.3333, 0.1075], ["Si", 0.0, 0.6667, 0.1075], ["Si", 0.0, 0.1667, 0.1075], ["C", 0.1667, 0.6667, 0.121], ["C", 0.3333, 0.0, 0.121], ["C", 0.1667, 0.1667, 0.121], ["C", 0.3333, 0.5, 0.121], ["C", 0.5, 0.8333, 0.121], ["C", 0.5, 0.3333, 0.121], ["C", 0.6667, 0.6667, 0.121], ["C", 0.8333, 0.0, 0.121], ["C", 0.6667, 0.1667, 0.121], ["C", 0.8333, 0.5, 0.121], ["C", 0.0, 0.8333, 0.121], ["C", 0.0, 0.3333, 0.121], ["Si", 0.1667, 0.6667, 0.1613], ["Si", 0.3333, 0.0, 0.1613], ["Si", 0.1667, 0.1667, 0.1613], ["Si", 0.3333, 0.5, 0.1613], ["Si", 0.5, 0.8333, 0.1613], ["Si", 0.5, 0.3333, 0.1613], ["Si", 0.6667, 0.6667, 0.1613], ["Si", 0.8333, 0.0, 0.1613], ["Si", 0.6667, 0.1667, 0.1613], ["Si", 0.8333, 0.5, 0.1613], ["Si", 0.0, 0.8333, 0.1613], ["Si", 0.0, 0.3333, 0.1613], ["C", 1.0, 0.5, 0.1747], ["C", 0.1667, 0.8333, 0.1747], ["C", 0.0, 0.0, 0.1747], ["C", 0.1667, 0.3333, 0.1747], ["C", 0.3333, 0.6667, 0.1747], ["C", 0.3333, 0.1667, 0.1747], ["C", 0.5, 0.5, 0.1747], ["C", 0.6667, 0.8333, 0.1747], ["C", 0.5, 1.0, 0.1747], ["C", 0.6667, 0.3333, 0.1747], ["C", 0.8333, 0.6667, 0.1747], ["C", 0.8333, 0.1667, 0.1747], ["Si", 1.0, 0.5, 0.2151], ["Si", 0.1667, 0.8333, 0.2151], ["Si", 0.0, 0.0, 0.2151], ["Si", 0.1667, 0.3333, 0.2151], ["Si", 0.3333, 0.6667, 0.2151], ["Si", 0.3333, 0.1667, 0.2151], ["Si", 0.5, 0.5, 0.2151], ["Si", 0.6667, 0.8333, 0.2151], ["Si", 0.5, 1.0, 0.2151], ["Si", 0.6667, 0.3333, 0.2151], ["Si", 0.8333, 0.6667, 0.2151], ["Si", 0.8333, 0.1667, 0.2151], ["C", 0.1667, 0.6667, 0.2286], ["C", 0.3333, 0.0, 0.2286], ["C", 0.1667, 0.1667, 0.2286], ["C", 0.3333, 0.5, 0.2286], ["C", 0.5, 0.8333, 0.2286], ["C", 0.5, 0.3333, 0.2286], ["C", 0.6667, 0.6667, 0.2286], ["C", 0.8333, 0.0, 0.2286], ["C", 0.6667, 0.1667, 0.2286], ["C", 0.8333, 0.5, 0.2286], ["C", 0.0, 0.8333, 0.2286], ["C", 0.0, 0.3333, 0.2286], ["H", 0.1667, 0.6667, 0.2514], ["H", 0.3333, 0.0, 0.2514], ["H", 0.1667, 0.1667, 0.2514], ["H", 0.3333, 0.5, 0.2514], ["H", 0.5, 0.8333, 0.2514], ["H", 0.5, 0.3333, 0.2514], ["H", 0.6667, 0.6667, 0.2514], ["H", 0.8333, 0.0, 0.2514], ["H", 0.6667, 0.1667, 0.2514], ["H", 0.8333, 0.5, 0.2514], ["H", 0.0, 0.8333, 0.2514], ["H", 0.0, 0.3333, 0.2514], ["O", 0.9986, 0.9794, 0.6216], ["Ga", 0.181, 0.6689, 0.6372], ["O", 0.0852, 0.6121, 0.8345], ["O", 0.955, 0.0383, 0.6981], ["O", 0.8284, 0.1645, 0.9649], ["O", 0.4313, 0.7222, 0.8581], ["Ca", 0.0729, 0.7041, 0.7129], ["O", 0.1418, 0.995, 0.9172], ["O", 0.5643, 0.524, 0.7863], ["O", 0.9955, 0.9979, 0.9647], ["Ca", 0.0375, 0.4775, 0.8754], ["O", 0.3125, 0.3576, 0.9155], ["Ca", 0.3723, 0.0574, 0.7497], ["O", 0.9619, 0.256, 0.8965], ["O", 0.6169, 0.5202, 0.8946], ["Ca", 0.6553, 0.1419, 0.6489], ["Ca", 0.837, 0.9756, 0.6514], ["O", 0.6581, 0.8269, 0.6198], ["Ca", 0.0539, 0.9334, 0.873], ["Ga", 0.6047, 0.0485, 0.893], ["Ga", 0.8113, 0.6179, 0.886], ["O", 0.6553, 0.6876, 0.6698], ["O", 0.6971, 0.0489, 0.8587], ["O", 0.4795, 0.9989, 0.6213], ["O", 0.9945, 0.0695, 0.8477], ["O", 0.0232, 0.5159, 0.618], ["O", 0.1671, 0.3325, 0.6215], ["O", 0.1818, 0.5702, 0.7327], ["O", 0.4177, 0.4939, 0.7164], ["Ca", 0.0936, 0.1814, 0.9295], ["Ga", 0.9036, 0.1581, 0.8623], ["O", 0.9998, 0.5032, 0.9641], ["O", 0.3211, 0.1654, 0.6186], ["O", 0.4079, 0.9236, 0.8953], ["Ga", 0.9452, 0.8066, 0.7608], ["Ga", 0.0724, 0.4168, 0.7579], ["Ga", 0.3676, 0.7401, 0.8948], ["Ca", 0.3462, 0.0137, 0.9333], ["Ca", 0.3294, 0.0322, 0.654], ["O", 0.607, 0.3547, 0.7143], ["O", 0.1592, 0.8202, 0.9631], ["O", 0.4821, 0.0341, 0.832], ["Ca", 0.7229, 0.7314, 0.8104], ["O", 0.5046, 0.9947, 0.9652], ["Ga", 0.3252, 0.9872, 0.8096], ["O", 0.3177, 0.6535, 0.9654], ["O", 0.8447, 0.4688, 0.8895], ["O", 0.1361, 0.9119, 0.6827], ["Ca", 0.7403, 0.4683, 0.768], ["Ca", 0.9965, 0.3647, 0.6512], ["O", 0.8153, 0.6443, 0.6196], ["Ca", 0.8254, 0.3342, 0.9311], ["Ga", 0.0394, 0.4578, 0.8112], ["Ga", 0.1602, 0.6534, 0.9481], ["O", 0.4853, 0.0422, 0.7008], ["O", 0.5933, 0.2037, 0.9068], ["Ca", 0.7084, 0.1917, 0.8068], ["Ca", 0.6481, 0.4897, 0.6497], ["O", 0.1309, 0.3582, 0.6873], ["O", 0.6747, 0.3422, 0.9642], ["Ca", 0.3892, 0.707, 0.7744], ["Ga", 0.6687, 0.996, 0.9517], ["O", 0.3775, 0.6979, 0.6812], ["Ca", 0.9853, 0.7884, 0.6474], ["Ga", 0.1124, 0.0195, 0.7103], ["Ga", 0.3381, 0.4953, 0.9432], ["Ga", 0.6558, 0.209, 0.7167], ["Ca", 0.6676, 0.7164, 0.9295], ["O", 0.9815, 0.2276, 0.746], ["O", 0.8905, 0.9257, 0.7786], ["O", 0.3447, 0.1613, 0.7926], ["Ga", 0.4815, 0.3532, 0.8075], ["O", 0.1934, 0.4717, 0.79], ["O", 0.8478, 0.6936, 0.9634], ["O", 0.6208, 0.9288, 0.6682], ["O", 0.6687, 0.3265, 0.6221], ["Ga", 0.9736, 0.2157, 0.7074], ["O", 0.6648, 0.838, 0.9675], ["Ca", 0.5159, 0.3485, 0.9337], ["O", 0.9302, 0.302, 0.835], ["O", 0.3432, 0.6718, 0.622], ["Ga", 0.4221, 0.3302, 0.7063], ["O", 0.1757, 0.3544, 0.9647], ["O", 0.1747, 0.643, 0.9097], ["O", 0.9222, 0.4161, 0.7789], ["O", 0.4817, 0.4893, 0.62], ["O", 0.841, 0.1648, 0.6228], ["O", 0.6481, 0.1614, 0.7546], ["O", 0.6559, 0.3534, 0.8142], ["O", 0.1168, 0.9085, 0.7416], ["Ga", 0.3228, 0.3227, 0.6356], ["Ga", 0.0069, 0.7223, 0.8245], ["Ca", 0.4129, 0.4916, 0.8758], ["Ga", 0.5102, 0.8792, 0.7004], ["O", 0.8853, 0.7805, 0.9085], ["O", 0.1764, 0.8282, 0.6207], ["O", 0.1444, 0.9192, 0.8268], ["O", 0.6048, 0.8665, 0.8033], ["O", 0.0735, 0.6192, 0.6694], ["Ca", 0.0995, 0.0965, 0.8054], ["Ca", 0.6482, 0.672, 0.7171], ["Ca", 0.6064, 0.3235, 0.8634], ["O", 0.8679, 0.7129, 0.8504], ["O", 0.6867, 0.9655, 0.9149], ["O", 0.3436, 0.1749, 0.9638], ["O", 0.8461, 0.666, 0.7332], ["O", 0.326, 0.8746, 0.7803], ["O", 0.8137, 0.2341, 0.6928], ["Ca", 0.7461, 0.0033, 0.7597], ["O", 0.4376, 0.6449, 0.9156], ["O", 0.5657, 0.8284, 0.7334], ["Ga", 0.275, 0.5281, 0.7034], ["O", 0.4209, 0.3474, 0.844], ["Ga", 0.5342, 0.8932, 0.8374], ["Ga", 0.0011, 0.8544, 0.942], ["Ga", 0.5318, 0.7397, 0.6505], ["O", 0.5011, 0.516, 0.9642], ["O", 0.278, 0.1746, 0.7234], ["O", 0.905, 0.6814, 0.7914], ["O", 0.408, 0.2987, 0.6673]]}, "definitions": "The barrier for holes is the channel's valence edge less the insulator's, and that for electrons is the insulator's conduction edge less the channel's. By our own rule, the glass's valence edge passes over one filled level for every 20 anions, which in oxides usually puts it 0.2 to 0.7 eV under the highest, and with nitrogen can put it further. Its conduction edge passes over up to as many empty levels that are spread over fewer than ten atoms.", "run_times": ["r²SCAN and HSE06 on the channel's crystal (8 atoms): 8 s on 16 vCPUs (Intel Xeon).", "melt, quench and vibrations of the glass with PET-MAD, 6 runs (117 atoms): 2,626 to 3,286 s each on 4 vCPUs (AMD EPYC).", "r²SCAN relaxation of the glass in the DFT code, 6 runs (117 atoms): 103 to 549 s each on 16 vCPUs (AMD EPYC, Intel Xeon).", "levels of the glass in the DFT code, once with HSE06 and twice with dielectric-dependent PBE0, 6 runs (117 atoms): 407 to 944 s each on 16 vCPUs (AMD EPYC, Intel Xeon).", "melt and quench of the insulator on the channel with PET-MAD, 10 runs (288 atoms): 777 to 1,536 s each on 16 vCPUs (AMD EPYC, Intel Xeon).", "r²SCAN relaxation of the stack in the DFT code, 10 runs (384 atoms): 217 to 738 s each on 16 vCPUs (AMD EPYC, Intel Xeon)."]}